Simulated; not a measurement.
{"formula": "YRuB", "space_group": "P-6m2", "property": "orbital make-up of the electronic states", "method": {"name": "r²SCAN, with Löwdin's projections of the states", "program": "our DFT code", "known_error": "In our tests on 61 crystals, our DFT code and VASP agreed within 0.05 eV on a centre and 1 point on a share nine times in ten, but another choice of orbitals often changes a share by 10 to 60% of itself, and typically moves a centre by 0.1 eV, or by 0.3 for an early metal's d and 0.7 for a metal's p."}, "notes": ["Our DFT code projects the states on free atoms' orbitals, made orthogonal by Löwdin's method, and our own script averages over energy, so counts and shares are approximate.", "A shell's centre is the mean energy of the middle 80% of its filled states, over all its element's atoms, and its marks are the means around their 10% and 90% points. Its count includes its share of the bonds, so a formally empty shell has one too.", "Energies are from the Fermi level, and states are counted down to −12 eV, or −17 for Y 4d and B 2p. A shell may have gaps between its marks, so its centre is a mean and needn't be a level. Weight in a distant band can pull a mark far out, and the centre too.", "Densities of states are of both spins, and are converged to about 5%, except beside narrow peaks and in dips. Those at the Fermi level are averaged over about 0.1 eV, so beside a steep edge they take in its tail.", "The rest of the states lies in shells that aren't named, such as most elements' outer s, or in no orbital, as between the atoms. Most metals' empty p shells aren't projected on, so their neighbours' counts and shares take in part of that weight.", "The d shell of Y is wide enough to take in part of the neighbours' states, so its weight in the filled states and at the Fermi level can be too high."], "structure": {"cell": {"a": 3.633, "c": 4.256}, "sites": [["Y", "1a", 0, 0, 0], ["Ru", "1d", "1/3", "2/3", 0.5], ["B", "1f", "2/3", "1/3", 0.5]], "relaxed_in": "r²SCAN", "starting_structure": "a calculated one from the Alexandria database"}, "values": {"filled_shells": {"Y 4d": {"electrons_per_atom": 1.8, "centre_eV": -2.71, "lower_mark_eV": -6.5, "upper_mark_eV": -0.3}, "Ru 4d": {"electrons_per_atom": 7.4, "centre_eV": -2.73, "lower_mark_eV": -5.0, "upper_mark_eV": -1.2}, "B 2p": {"electrons_per_atom": 2.4, "centre_eV": -3.37, "lower_mark_eV": -4.6, "upper_mark_eV": -1.0}}, "states_at_the_fermi_level_per_eV_per_atom": 0.4, "mean_states_per_eV_per_atom_in_ranges_from_the_fermi_level": {"−1.5 to 0 eV": 0.43, "−0.3 to 0 eV": 0.46, "0 to 0.3 eV": 0.39, "0 to 1.5 eV": 0.7}, "shares_at_the_fermi_level_percent": {"Y 4d": 46, "Ru 4d": 27, "B 2p": 15, "the rest": 13}, "states_at_the_fermi_level_per_eV_per_atom_of_its_element": {"Y 4d": 0.56, "Ru 4d": 0.32, "B 2p": 0.18}}, "ground_state": {"method": "r²SCAN", "program": "our DFT code", "energy_above_hull_meV_per_atom": 65, "magnetic_order": "none"}, "notes_on_the_results": {"notes": ["Within 1.5 eV of the Fermi level the density of states, per eV and atom and averaged over about 0.1 eV, is highest (1.04) at +1.05 eV. Within 1.5 eV of the Fermi level it is lowest (0.32) at −1.25 eV."]}, "run_times": {"this_property": ["Our DFT code, r²SCAN single point with density of states (3 atoms, 968 k-points, 7,056-point k-mesh for the density of states): 25 s on 4 vCPUs (Intel Xeon)."]}}